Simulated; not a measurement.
{"formula": "YP5", "space_group": "P2_1/m", "property": "surface energy and band edges", "of": {"face": "(1 0 0)", "termination": "half a plane of Y, with 3 P at 1.37 Å beneath it as cut"}, "method": {"name": "r²SCAN on a slab, with HSE06 for the band edges that are marked so", "program": "dft", "known_error": "In our tests on ten faces, ionisation energies were on average 0.4 eV off in HSE06 and 0.8 in r²SCAN, and up to 1.1 and 1.7 too low (MgO), and seven faces' affinities 0.3 and 0.4 eV off on average, and up to 0.9 and 1.2; the surface energy is untested."}, "notes": ["The band edges are the crystal's own, and leave out the face's states in the gap.", "The cut leaves half of one plane on each side, and a face that ends in a whole plane can have very different values.", "The cut breaks 15.8 Y–P (2.94 to 3.01 Å) bonds per nm², for the two new faces together.", "The slab is bare and stoichiometric. A learned potential (PET-OMat) chose its cut and starting positions, from which r²SCAN relaxed it, with its middle held. A reconstruction may have been missed."], "caution": "Some of these results are doubtful; see the notes after them.", "structure": {"cell": {"a": 4.97, "b": 9.419, "c": 5.367, "beta": 102.24}, "sites": [["Y", "2e", 0.003, 0.25, 0.3475], ["P", "2e", 0.2809, 0.25, 0.8936], ["P", "4f", 0.2881, 0.5287, 0.4035], ["P", "4f", 0.3847, 0.5919, 0.0456]], "relaxed_in": "r²SCAN", "starting_structure": "a calculated one from the Materials Project", "slab": {"atoms": 60, "thickness_A": 24.3, "surface_cell": {"a": 5.37, "b": 9.42, "gamma": 90.0}}}, "values": {"surface_energy_J_per_m2": 0.73, "ionisation_energy_eV": 4.64, "electron_affinity_eV": 4.3, "ionisation_energy_hse06_eV": 4.91, "electron_affinity_hse06_eV": 4.21, "gap_at_face_eV": 0.2, "filled_surface_states_above_valence_top_eV": 0.13, "tensile_surface_stress_averaged_over_directions_N_per_m": -1.8, "outer_atoms_move_out_from_slab_middle_A": {"Y": -1.48}}, "ground_state": {"method": "r²SCAN", "program": "dft", "energy_above_hull_meV_per_atom": 0, "magnetic_order": "none"}, "notes_on_the_results": {"notes": ["Relaxing moves Y atoms by up to 1.5 Å, so the values are of a face that has rearranged, and may no longer end as it was cut.", "Another cut of this face, which the learned potential puts about as low or lower, wasn't calculated to the end or failed a check.", "The remaining notes are on the crystal's structure and ground state.", "In r²SCAN, a gap as narrow as this crystal's is often half the real one, or less."]}, "run_times": {"this_property": ["The learned potential PET-OMat, first guess at the structure, which DFT may not use (12 atoms): 8 s on 4 vCPUs (Intel Xeon).", "The learned potential PET-OMat, screening and relaxations of candidate slabs, 3 runs (at most 128 atoms): from 97 s (1 face) to 4.6 min (14 faces) on 16 vCPUs, summing to 8.1 min.", "r²SCAN relaxation in a fixed cell, 10 runs (cell with vacuum): from 23 s (36 atoms, 12 k-points, 5 steps) to 67 s (60 atoms, 24 k-points, 8 steps) on 16 vCPUs (AMD EPYC), summing to 6.3 min.", "r²SCAN single point, 13 runs: from 7 s (24 atoms, 63 k-points) to 56 s (60 atoms, 54 k-points, cell with vacuum) on 16 vCPUs (AMD EPYC), summing to 5.0 min.", "r²SCAN single point, 5 runs: from 11 s (12 atoms, 126 k-points) to 25 s (36 atoms, 6 k-points, cell with vacuum) on 4 vCPUs (AMD EPYC), summing to 86 s.", "r²SCAN single point with band energies, 3 runs (cell with vacuum): from 37 s (60 atoms, 15 k-points, bands at 14 k-points) to 59 s (84 atoms, 9 k-points, bands at 12 k-points) on 16 vCPUs (AMD EPYC), summing to 2.3 min.", "r²SCAN single point with band energies, 2 runs (12 atoms, bands at 1 k-point): 9 s (72 k-points) and 10 s (90 k-points) on 4 vCPUs (AMD EPYC).", "HSE06 single point with band energies (12 atoms, 72 k-points, bands at 2 k-points): 24 s on 16 vCPUs (AMD EPYC).", "HSE06 single point, 4 runs (cell with vacuum): from 9.7 min (36 atoms, 6 k-points) to 74 min (60 atoms, 4 k-points) on 16 vCPUs (AMD EPYC), summing to 2.1 h.", "Together these used 39 vCPU-hours.", "These runs were for 5 cuts of its faces together."]}}